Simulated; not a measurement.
{"title": "Diffusion of Be through Nb, by vacancies", "series": ["Be in elemental metals, on the host's site", "Guests in Nb, on the host's site"], "method": "Plane-wave PAW DFT in our DFT code, in a neutral periodic cell of the ideal crystal, of fixed size, at 0 K, with no zero-point energy or spin–orbit coupling. The learned potential PET-OMat-S 1.0 proposed starting structures, and gives none of the values. r²SCAN relaxed them with quicker settings: a 2×2×2 k-mesh, a smearing of 0.2 eV, coarser grids, larger cores for a host's late metals, and plane waves that fade out around 390 eV. r²SCAN's energies are single points at those structures, on a 5×5×5 mesh (interpolated from a coarser one) with that cutoff at 390 eV and a search for lower electronic and magnetic states, and are extrapolated from a smearing of 0.1 eV to none. PBEsol, RPBE and optB86b-vdW gave single points on the coarse mesh, with spin only where r²SCAN has moments and with those structures stretched to each one's own lattice, and take r²SCAN's correction for the mesh.", "search": "The potential found 4 forms and tried 26 paths between them. r²SCAN then made 4 relaxations, screened the saddles that could matter by single points, and made 2 climbing-image elastic bands, from bent starts. No saddle's vibrations were calculated. The search allows one vacancy, within 5.2 Å of the guest, and at most one host atom on a wrong site, so it leaves out clusters of vacancies. This is diffusion through the perfect lattice, while in a real film grain boundaries are often much faster.", "definitions": "The migration barrier is the highest saddle of the lowest path found on which the guest can travel without end, over the defect's lowest form. The pair has to travel as a whole, so the vacancy must also get round the guest, or leave it and come back. A binding energy is positive where the two attract. The activation energies are the highest saddle over the lone guest on its site, with and without the cost of making the vacancy, and hold at low temperature while few guests are paired. But where a vacancy costs less than the binding energy, most guests on these sites are paired in equilibrium, so the one with equilibrium vacancies counts from the pair, and equals the migration barrier. Clusters aren't allowed for. A guest that prefers another sort of site has to pay that difference too. A removed host atom joins the host. A relaxation volume is by how much the defect would swell a free crystal, and directions are on the conventional cell's three axes.", "known_errors": "Against measurements, the main method's activation energies were 7% off on average (0.23 eV, and at worst 32% too low, for Pt in Pt) for self-diffusion in 9 metals, and 6% off on average (0.22 eV, and at worst 17% too high, for Al in Zr) for 14 solutes in Ni, W, Ti and Zr. Differences between guests in one host were off by 0.28 eV, which is 74% of their mean size, and 10 of the 11 over 0.3 eV had the right sign. That misses our mark for the differences. The barrier wasn't checked apart from the other terms. In tests, a final mesh 1.6 times as dense moved 9 barriers by 0.01 eV on average (0.4% of their size, and 0.03 eV at most), and 21 vacancies' formation energies by 0.03 eV on average (1.4% of their size, and 0.13 eV at most). Cells of twice the size moved 14 barriers by 0.09 eV on average (3.0% of their size, and 0.39 eV at most), and 12 vacancies' formation energies by 0.07 eV on average (2.3% of their size, and 0.29 eV at most). VASP in our DFT code's place moved 7 barriers by 0.01 eV on average (0.3% of their size, and 0.02 eV at most), and 4 vacancies' formation energies by 0.01 eV on average (0.3% of their size, and 0.02 eV at most). The search can miss a lower path or form. Of 53 routes that a test searched again, twice as hard and with other potentials, 4 ended with a saddle or a resting form over 0.1 eV lower, and 2 with one that much higher, by up to 23% of the barrier. Binding energies are less sure in proportion. The denser mesh moved 7 of them by 0.03 eV on average (9% of their size, and 0.06 eV at most), and the larger cells moved 10 by 0.04 eV (10%, and 0.14 eV at most).", "host": {"name": "Nb", "structure": "body-centred cubic", "space_group": "Im-3m (229)", "r²SCAN lattice constants, Å": [3.304, 3.304, 3.304], "r²SCAN bulk modulus, GPa": 175, "supercell": "108 sites, at least 14.02 Å from their images"}, "values": {"migration barrier, eV": {"r²SCAN": 1.06, "PBEsol": 0.95, "RPBE": 0.89, "optB86b-vdW": 0.91}, "vacancy's formation energy, eV": {"r²SCAN": 2.79, "PBEsol": 2.86, "RPBE": 2.61, "optB86b-vdW": 2.8}, "activation energy with equilibrium vacancies, eV": {"r²SCAN": 3.41, "PBEsol": 3.4, "RPBE": 3.12, "optB86b-vdW": 3.3}, "binding energy of the lowest pair, eV": {"r²SCAN": 0.44, "PBEsol": 0.41, "RPBE": 0.39, "optB86b-vdW": 0.41}, "activation energy at a fixed concentration of vacancies, eV": {"r²SCAN": 0.62, "PBEsol": 0.54, "RPBE": 0.5, "optB86b-vdW": 0.5}, "r²SCAN binding energy of a pair 4.67 Å apart, partly with the quicker settings, eV": -0.04, "the path's highest hop that moves the guest": {"in which": "the guest moves 2.97 Å", "its top over the lowest pair, eV": {"r²SCAN": 1.06, "PBEsol": 0.95, "RPBE": 0.89, "optB86b-vdW": 0.91}}, "directions": "That barrier is for travel in all three dimensions.", "agreement": "r²SCAN, PBEsol, RPBE and optB86b-vdW put the migration barrier from 0.89 to 1.06 eV, a spread of 16% of r²SCAN's value."}, "rates": {"about": "Each is log₁₀ of a rate in s⁻¹, as ν exp(−E/kT) with that functional's energy. ν is 6.4 THz, the frequency in a sine-shaped well of the limiting hop's r²SCAN height, length and mass. That leaves out the entropy and the number of equivalent hops, which can add two or more decades, and an error of 0.1 eV is 0.75 decades at 400 °C.", "one pair's passages over the highest saddle": {"100 °C": {"r²SCAN": -1.5, "PBEsol": 0.0, "RPBE": 0.8, "optB86b-vdW": 0.5}, "400 °C": {"r²SCAN": 4.9, "PBEsol": 5.7, "RPBE": 6.1, "optB86b-vdW": 6.0}, "800 °C": {"r²SCAN": 7.8, "PBEsol": 8.4, "RPBE": 8.6, "optB86b-vdW": 8.5}}, "one guest atom's, with equilibrium vacancies": {"100 °C": {"r²SCAN": -33.2, "PBEsol": -33.1, "RPBE": -29.3, "optB86b-vdW": -31.8}, "400 °C": {"r²SCAN": -12.7, "PBEsol": -12.6, "RPBE": -10.5, "optB86b-vdW": -11.9}, "800 °C": {"r²SCAN": -3.2, "PBEsol": -3.1, "RPBE": -1.8, "optB86b-vdW": -2.7}}}, "the lowest form, in r²SCAN": {"form": "The guest is on a site of Nb, 0.14 Å from its centre. Empty site: Nb (3.4 Å from the guest).", "guest's nearest atoms' distances, Å": {"Nb": [2.76, 2.76, 2.76, 2.77, 2.8, 2.8, 2.81, 2.82, 3.12, 3.22, 3.22, 3.22, 3.22]}, "guest's Bader charge, e": -0.2, "guest's Bader volume, Å³": 11.5, "guest's moment, μB": 0.0, "relaxation volume, Å³": -16.6, "atoms around the guest (x y z from it, Å)": "Nb -1.49 -1.64 1.64; Nb -1.49 1.64 1.65; Nb -1.49 -1.65 -1.64; Nb -1.50 1.64 -1.64; Nb 1.83 1.50 1.50; Nb 1.83 -1.50 -1.50; Nb 1.83 1.51 -1.51; Nb 1.85 -1.50 1.50; Nb -3.12 0.00 0.00; Nb 0.15 0.00 3.21; Nb 0.15 -3.22 0.00; Nb 0.13 3.22 0.00; Nb 0.13 0.00 -3.22"}, "the highest saddle, in r²SCAN": {"on a hop in which": "the guest moves 2.97 Å", "guest's nearest atoms' distances, Å": {"Nb": [2.71, 2.71, 2.71, 2.71, 2.71, 2.72, 3.43, 3.43, 3.44, 3.44, 3.46, 3.47]}, "guest's Bader charge, e": 0.06, "guest's Bader volume, Å³": 12.2, "guest's moment, μB": 0.0, "relaxation volume, Å³": -13.5, "atoms around the guest (x y z from it, Å)": "Nb -0.78 2.48 0.77; Nb 0.77 0.77 2.48; Nb 2.47 -0.79 0.78; Nb 0.77 -2.48 -0.77; Nb -0.77 -0.77 -2.48; Nb -2.48 0.78 -0.79; Nb 2.37 2.36 0.76; Nb -2.38 0.76 2.36; Nb 2.37 -0.76 -2.36; Nb -2.38 -2.37 -0.77; Nb 0.76 -2.39 2.39; Nb -0.77 2.39 -2.39"}, "path": {"about": "Energies here are r²SCAN's with the quicker settings, over form A, which is the lowest with the final ones. These hops can be repeated without end, and each round advances the guest by 1.65 Å along [0 0 1] on average.", "forms": {"A": {"energy, eV": 0.0, "form": "The guest is on a site of Nb, 0.14 Å from its centre. Empty site: Nb (3.4 Å from the guest)."}, "B": {"energy, eV": 0.34, "form": "The guest is on a site of Nb, 0.06 Å from its centre. Empty site: Nb (2.9 Å from the guest)."}}, "hops": [{"from": "A", "to": "B", "in which": "an atom of Nb moves 2.43 Å", "top, eV": 0.68}, {"from": "B", "to": "B", "in which": "the guest moves 2.97 Å", "top, eV": 1.02}, {"from": "B", "to": "A", "in which": "an atom of Nb moves 2.43 Å", "top, eV": 0.68}]}, "run_times": ["r²SCAN relaxation of the perfect supercell, in our DFT code (108 atoms): 98 s on 16 vCPUs (AMD EPYC).", "r²SCAN single points at the full cutoff, on the fine mesh with a search for lower electronic states, and on the coarse mesh, in our DFT code, 2 runs (107 to 108 atoms): 810 to 901 s each on 16 vCPUs (AMD EPYC).", "single points in PBEsol, RPBE, optB86b-vdW, in our DFT code, 2 runs (107 to 108 atoms): 170 to 197 s each on 8 vCPUs (AMD EPYC).", "relaxations of a reference crystal or molecule in each functional, in our DFT code, 4 runs (1 to 2 atoms): 5 to 12 s each on 8 vCPUs (AMD EPYC).", "a search for forms and paths with the learned potential PET-OMat-S 1.0, which only proposes structures (107 atoms): 301 s on 8 vCPUs (AMD EPYC).", "a stretch of the search for the lowest path, which is many r²SCAN relaxations and elastic bands, in our DFT code (107 atoms): 53 s on one H100.", "r²SCAN single points at the full cutoff, on the fine mesh with a search for lower electronic states, and on the coarse mesh, in our DFT code, 3 runs (107 to 108 atoms): 36 to 40 s each on one H100.", "single points in PBEsol, RPBE, optB86b-vdW, in our DFT code, 2 runs (107 to 108 atoms): 15 to 17 s each on one H100.", "a search for single sites' forms with the learned potential PET-OMat-S 1.0, which only proposes structures, 2 runs (107 to 108 atoms): 52 to 119 s each on 4 vCPUs (AMD EPYC, Intel Xeon).", "r²SCAN relaxations of one site, in our DFT code, 2 runs (107 to 108 atoms): 88 to 168 s each on 8 vCPUs (AMD EPYC, AMD EPYC 9755)."]}